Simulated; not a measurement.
{"formula": "La2MgPdO6", "space_group": "P2_1/c", "property": "phonon spectrum", "method": {"name": "harmonic phonons by finite displacements in r²SCAN", "program": "The DFT code for the forces and phonopy 4.13 for the interpolation, with our own scripts for the force constants and sums", "known_error": "In our tests of r²SCAN on insulators without moments, the highest optical frequency at Γ, without any longitudinal shift, was typically 1.3% from the measured one (91 crystals) and the entropy at 298 K 1.2% (62), with nine in ten within about 6 and 4%, but one soft polar mode was 30% too low."}, "notes": ["The force constants are from frozen waves at 8 distinct wavevectors, on a superlattice that is at least 11 Å across.", "The LO–TO splitting is from Born charges and ε∞ found by perturbation theory with r²SCAN.", "The optical frequencies at Γ are without the shift of the longitudinal modes.", "The sums over the modes are given whether or not the crystal survives to each temperature, and leave out anharmonicity and thermal expansion.", "An instability between the calculated wavevectors could be missed, as could a weak one to a uniform strain.", "The Debye temperature is that of a Debye spectrum with the same mean frequency, and can lie far from the usual one, which rests on the sound waves.", "The dispersion's lines are in the reciprocal axes of the conventional cell, and run from Γ up to the wave that doubles the primitive cell. A point with * is interpolated, which is least sure for the lowest branches, and can make a real mode imaginary. At ζ = 0 the longitudinal modes have their shift for that direction.", "Wavevectors q are in the reciprocal axes of the conventional cell.", "The remaining notes are on the crystal's structure and ground state.", "In our tests on compounds of Rh, Ir, Pd, Pt or Au with oxygen or a halogen, the gap in r²SCAN was typically 30 to 50% narrower than HSE06's, which may itself be too wide."], "structure": {"cell": {"a": 5.579, "b": 5.611, "c": 9.656, "beta": 125.22}, "sites": [["La", "4e", 0.2581, 0.0384, 0.7499], ["Mg", "2a", 0, 0, 0], ["Pd", "2d", 0.5, 0, 0.5], ["O", "4e", 0.1731, 0.017, 0.253], ["O", "4e", 0.2588, 0.71, 0.0429], ["O", "4e", 0.3346, 0.2156, 0.0433]], "relaxed_in": "r²SCAN", "starting_structure": "a calculated one from the Alexandria database"}, "values": {"has_imaginary_modes": false, "highest_frequency_cm-1": 676, "optical_frequencies_at_gamma_cm-1": [84, 86, 99, 127, 130, 131, 136, 146, 152, 154, 159, 160, 165, 165, 166, 188, 190, 212, 236, 278, 281, 284, 289, 302, 302, 306, 308, 327, 332, 342, 349, 353, 355, 360, 376, 382, 384, 385, 394, 401, 408, 410, 427, 461, 461, 575, 577, 580, 580, 581, 585, 591, 591, 605, 619, 647, 654], "highest_longitudinal_frequency_at_gamma_cm-1": 671, "frequencies_at_zone_boundary_cm-1": {"q = (0, 0, 1/2)": [64, 64, 65, 65, 111, 111, 114, 114, 133, 133, 140, 140, 148, 148, 161, 161, 186, 186, 208, 208, 217, 217, 271, 271, 297, 297, 304, 304, 310, 310, 319, 319, 343, 343, 359, 359, 371, 371, 380, 380, 388, 388, 410, 410, 444, 444, 458, 458, 576, 576, 580, 580, 587, 587, 597, 597, 643, 643, 661, 661], "q = (1/2, 1/2, 1/2)": [70, 70, 81, 81, 97, 97, 117, 117, 121, 121, 139, 139, 164, 164, 175, 175, 202, 202, 212, 212, 227, 227, 284, 284, 284, 284, 296, 296, 310, 310, 326, 326, 331, 331, 361, 361, 365, 365, 379, 379, 390, 390, 409, 409, 460, 460, 460, 460, 582, 582, 582, 582, 587, 587, 605, 605, 619, 619, 647, 647], "q = (1/2, 1/2, 0)": [74, 74, 81, 81, 99, 99, 106, 106, 128, 128, 133, 133, 183, 183, 185, 185, 195, 195, 201, 201, 217, 217, 272, 272, 295, 295, 303, 303, 313, 313, 318, 318, 344, 344, 356, 356, 367, 367, 373, 373, 395, 395, 397, 397, 454, 454, 466, 466, 564, 564, 588, 588, 596, 596, 599, 599, 636, 636, 651, 651], "q = (0, 1/2, 0)": [80, 80, 89, 89, 106, 106, 110, 110, 124, 124, 130, 130, 160, 160, 180, 180, 196, 196, 205, 205, 214, 214, 287, 287, 289, 289, 296, 296, 316, 316, 335, 335, 337, 337, 351, 351, 360, 360, 381, 381, 394, 394, 406, 406, 443, 443, 468, 468, 547, 547, 583, 583, 589, 589, 611, 611, 641, 641, 665, 665], "q = (1/2, 0, 1/2)": [81, 81, 87, 87, 100, 100, 117, 117, 125, 125, 135, 135, 161, 161, 178, 178, 187, 187, 203, 203, 207, 207, 260, 260, 281, 281, 308, 308, 317, 317, 325, 325, 338, 338, 351, 351, 365, 365, 377, 377, 392, 392, 396, 396, 459, 459, 481, 481, 546, 546, 588, 588, 593, 593, 605, 605, 646, 646, 666, 666], "q = (0, 1/2, 1/2)": [86, 86, 88, 88, 100, 100, 102, 102, 129, 129, 130, 130, 170, 170, 184, 184, 191, 191, 211, 211, 217, 217, 281, 281, 287, 287, 308, 308, 317, 317, 325, 325, 342, 342, 342, 342, 368, 368, 375, 375, 385, 385, 403, 403, 454, 454, 473, 473, 544, 544, 547, 547, 608, 608, 612, 612, 647, 647, 675, 675], "q = (1/2, 0, 0)": [88, 89, 94, 96, 101, 104, 113, 114, 118, 122, 127, 129, 161, 171, 182, 182, 182, 184, 193, 206, 214, 217, 266, 269, 270, 290, 295, 307, 308, 317, 322, 322, 339, 344, 352, 353, 361, 362, 370, 374, 381, 387, 393, 398, 466, 468, 490, 495, 542, 547, 553, 553, 603, 605, 610, 611, 649, 652, 674, 676]}, "dispersion_cm-1": {"(ζ, 0, 0)": {"ζ = 0": [0, 0, 0, 84, 86, 99, 127, 130, 131, 136, 146, 154, 158, 159, 163, 165, 166, 188, 190, 210, 212, 236, 278, 281, 284, 290, 302, 305, 306, 308, 329, 332, 344, 353, 355, 359, 360, 376, 382, 385, 385, 394, 404, 408, 426, 461, 461, 475, 575, 577, 580, 580, 581, 588, 591, 605, 619, 647, 654, 670], "ζ = 1/4*": [46, 59, 86, 89, 90, 96, 118, 123, 126, 135, 140, 141, 162, 163, 165, 172, 181, 190, 198, 198, 208, 214, 264, 270, 280, 297, 301, 310, 312, 317, 328, 331, 337, 340, 350, 355, 358, 374, 377, 384, 391, 394, 395, 398, 450, 461, 470, 484, 555, 555, 566, 575, 597, 598, 599, 607, 637, 653, 660, 673], "ζ = 1/2": [88, 89, 94, 96, 101, 104, 113, 114, 118, 122, 127, 129, 161, 171, 182, 182, 182, 184, 193, 206, 214, 217, 266, 269, 270, 290, 295, 307, 308, 317, 322, 322, 339, 344, 352, 353, 361, 362, 370, 374, 381, 387, 393, 398, 466, 468, 490, 495, 542, 547, 553, 553, 603, 605, 610, 611, 649, 652, 674, 676]}, "(0, ζ, 0)": {"ζ = 0": [0, 0, 0, 84, 86, 99, 130, 131, 132, 136, 146, 152, 154, 160, 165, 165, 165, 188, 190, 208, 212, 236, 278, 281, 284, 289, 302, 302, 308, 311, 327, 332, 342, 349, 353, 359, 376, 382, 384, 385, 394, 401, 408, 410, 424, 427, 461, 468, 575, 580, 580, 581, 585, 591, 591, 604, 619, 647, 654, 666], "ζ = 1/4*": [47, 52, 65, 87, 98, 104, 115, 126, 130, 132, 134, 142, 155, 170, 170, 175, 185, 194, 195, 199, 202, 229, 284, 285, 291, 291, 299, 300, 306, 324, 326, 329, 340, 343, 348, 358, 369, 374, 380, 388, 389, 399, 405, 410, 434, 434, 465, 468, 559, 559, 578, 582, 585, 596, 604, 609, 627, 651, 654, 668], "ζ = 1/2": [80, 80, 89, 89, 106, 106, 110, 110, 124, 124, 130, 130, 160, 160, 180, 180, 196, 196, 205, 205, 214, 214, 287, 287, 289, 289, 296, 296, 316, 316, 335, 335, 337, 337, 351, 351, 360, 360, 381, 381, 394, 394, 406, 406, 443, 443, 468, 468, 547, 547, 583, 583, 589, 589, 611, 611, 641, 641, 665, 665]}, "(0, 0, ζ)": {"ζ = 0": [0, 0, 0, 84, 86, 99, 127, 130, 131, 136, 146, 154, 157, 159, 164, 165, 166, 188, 190, 209, 212, 236, 278, 281, 284, 290, 302, 302, 306, 308, 332, 333, 349, 353, 355, 359, 359, 376, 382, 384, 385, 394, 408, 410, 426, 458, 461, 461, 575, 577, 580, 580, 581, 591, 591, 605, 619, 647, 654, 667], "ζ = 1/4*": [34, 35, 65, 81, 85, 97, 125, 126, 129, 137, 144, 148, 152, 154, 161, 163, 176, 190, 193, 212, 216, 227, 274, 274, 289, 298, 299, 299, 307, 311, 328, 332, 343, 346, 357, 358, 365, 377, 379, 384, 384, 392, 409, 410, 432, 456, 458, 460, 576, 577, 580, 580, 584, 590, 592, 602, 627, 652, 652, 665], "ζ = 1/2": [64, 64, 65, 65, 111, 111, 114, 114, 133, 133, 140, 140, 148, 148, 161, 161, 186, 186, 208, 208, 217, 217, 271, 271, 297, 297, 304, 304, 310, 310, 319, 319, 343, 343, 359, 359, 371, 371, 380, 380, 388, 388, 410, 410, 444, 444, 458, 458, 576, 576, 580, 580, 587, 587, 597, 597, 643, 643, 661, 661]}}, "density_of_states": {"bin_width_cm-1": 40, "percent_of_modes": [0, 3, 10, 8, 10, 6, 3, 10, 10, 11, 2, 6, 0, 2, 8, 5, 5]}, "mean_frequency_cm-1": 329, "mean_frequency_by_element_cm-1": {"La": 130, "Mg": 344, "Pd": 272, "O": 403}, "debye_temperature_of_the_mean_frequency_K": 631, "widest_gap_cm-1": 47, "branch_groups": [{"branches": 22, "range_cm-1": [0, 236], "kinetic_energy_percent": {"La": 51, "O": 30, "Pd": 17}}, {"branches": 22, "range_cm-1": [258, 410], "kinetic_energy_percent": {"O": 69, "Mg": 23}}, {"branches": 4, "range_cm-1": [424, 495], "kinetic_energy_percent": {"O": 88}}, {"branches": 12, "range_cm-1": [542, 676], "kinetic_energy_percent": {"O": 91}}], "zero_point_energy_meV_per_atom": 61.2, "vibrational_free_energy_meV_per_atom": {"50 K": 61, "100 K": 59, "200 K": 50, "298 K": 32, "600 K": -59, "1000 K": -236}, "vibrational_entropy_J_per_K_mol_atoms": {"50 K": 1.4, "100 K": 5.2, "200 K": 13.6, "298 K": 20.7, "600 K": 36.0, "1000 K": 48.3}, "isochoric_heat_capacity_J_per_K_mol_atoms": {"50 K": 3.1, "100 K": 8.4, "200 K": 16.0, "298 K": 19.8, "600 K": 23.4, "1000 K": 24.4}, "isochoric_specific_heat_at_298_K_J_per_g_K": 0.392, "mean_on_site_force_constant_N_per_m": {"La": 176, "Mg": 180, "Pd": 616, "O": 177}, "rms_displacement_along_one_axis_at_298_K_Å": {"La": 0.072, "Mg": 0.069, "Pd": 0.052, "O": 0.084}, "rms_displacement_along_one_axis_at_0_K_Å": {"La": 0.033, "Mg": 0.047, "Pd": 0.028, "O": 0.057}, "rms_displacement_by_axis_at_298_K_Å": {"La": {"a": 0.073, "b": 0.074, "c": 0.072}, "Mg": {"a": 0.069, "b": 0.069, "c": 0.07}, "Pd": {"a": 0.053, "b": 0.052, "c": 0.053}, "O": {"a": 0.082, "b": 0.086, "c": 0.083}}}, "ground_state": {"method": "r²SCAN", "program": "dft", "energy_above_hull_meV_per_atom": 0, "magnetic_order": "none"}, "notes_on_the_results": {"notes": ["The zone's boundary is listed only where a wave doubles the cell. The softest mode there has 73% of its kinetic energy on La, 13% on O and 11% on Pd, and moves the atoms mostly along b. La moves furthest."]}, "run_times": {"this_property": ["r²SCAN single point, 145 runs: from 14 s (20 atoms, 128 k-points) to 99 s (40 atoms, 64 k-points) on 16 vCPUs, summing to 2.1 h.", "r²SCAN DFPT permittivity and Born charges with their ground state (20 atoms, 75 k-points, further k-points of its own for the field's response): 73 s on 16 vCPUs (Intel Xeon).", "phonopy, phonon spectrum and thermal properties from given force constants (20 atoms): 18 s on 4 vCPUs (Intel Xeon).", "phonopy, phonon density of states from given force constants (20 atoms): 5 s on 4 vCPUs (Intel Xeon).", "phonopy, phonon dispersion from given force constants (20 atoms): 2 s on 4 vCPUs (Intel Xeon).", "Together these used 33 vCPU-hours."]}}